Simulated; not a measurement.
{"formula": "CaSi2", "space_group": "R-3m", "property": "dilute substitutional solute", "of": {"solute": "As"}, "method": {"name": "r²SCAN supercell, relaxed in a fixed cell and corrected for its strain", "program": "dft", "known_error": "In pure non-magnetic metals, plain r²SCAN missed 22 measured heats of solution by 0.13 eV on average and up to 0.5, 32 changes of volume by 0.6 Å³ and up to 3.8, with transition metals' the worst, and 18 bindings with a vacancy by 0.07 eV and up to 0.2, and all three heats at saturation were 0.3 to 0.7 eV too high; no compound was checked."}, "notes": ["One atom of As took the place of one of Si or Ca in a supercell of 48 atoms that repeats every 10.3 Å, and the atoms were relaxed in the fixed cell. Each of two unlike sites was calculated.", "Only the kinds of vacancy beside the solute were calculated, and the host's commonest may be another."], "structure": {"cell": {"a": 3.837, "c": 15.823}, "sites": [["Ca", "3a", 0, 0, 0], ["Si", "6c", 0, 0, 0.197]], "relaxed_in": "r²SCAN", "starting_structure": "a calculated one from the Materials Project"}, "values": {"replaces": "Si", "heat_of_solution_from_its_element_eV": -0.25, "chemical_potential_of_the_replaced_atom_for_that_heat_from_its_element_eV": -0.07, "heat_of_solution_at_saturation_eV": 1.32, "change_of_volume_Å3_per_solute_atom": -0.6, "strongest_binding_with_a_neighbouring_vacancy_eV": 1.14, "that_vacancy_is_of": "Si"}, "ground_state": {"method": "r²SCAN", "program": "dft", "energy_above_hull_meV_per_atom": 0, "magnetic_order": "none"}, "notes_on_the_results": {"notes": ["Its heat of solution on Si is −0.25 eV, counted from black As (space group Cmce, not its usual form), so dissolving it gives off heat. That is for the growth of the host that favours the solute most, with a chemical potential, counted from the element at 0 K, of −0.07 eV for Si, in equilibrium with solid Ca₃Si₄ from the Materials Project. The heat would be 1.38 eV on Ca, in the growth that favours each. So those differences needn't be site preferences. The As prefers the site of Si to that of Ca by 1.77 eV where the host is grown poorest in Si, and the site of Si to that of Ca by 1.57 eV where it is poorest in Ca. At saturation the heat on Si is 1.32 eV, with chemical potentials, counted from the elements at 0 K, of −1.50 eV for As and 0.00 eV for Si, in equilibrium with elemental Si and solid Ca₃As₂ from our own calculations. That heat depends on how stable solid Ca₃As₂ really is, for which only a predicted structure was used. The higher the heat at saturation, the less dissolves.", "With the As on Si, relaxing moves the nearest atoms: 3 Si by 0.06 Å outwards. The As stays on the site, and as nearest neighbours has 3 Si at 2.48 Å. By the cell's stress and the host's bulk modulus, each atom of As would shrink the crystal by 0.6 Å³, or 3% of a mean atom's volume. This state has no moments, and no run started with one on the solute.", "On Ca the As would change the volume by −0.7 Å³, ends 1.10 Å off the site, and has 4 Si at 2.60 to 2.94 Å and 2 Ca at 2.98 Å.", "Its binding energy with a vacancy of Si at 2.41 Å is 1.14 eV, so they attract. There the As, which is on Si, hardly moves towards the empty site or away. That is counted from the solute and the vacancy in cells of their own, with every cell corrected for its strain.", "No site between the atoms was calculated. Each cell was relaxed again after the As, or a lone vacancy's neighbour, had been pushed 0.3 Å off its place, so that no symmetry could hold it. That lowered the cell's energy by 0.92 eV for the lone As on Ca, and the results above are for that form. A lower form may still have been missed. Zero-point motion and the entropy of vibrations are left out."]}, "run_times": {"this_property": ["Choice of a supercell: 4 s on 16 vCPUs (AMD EPYC).", "r²SCAN single point (3 atoms, 2,800 k-points): 15 s on 16 vCPUs (AMD EPYC).", "r²SCAN single point, 7 runs: from 14 s (3 atoms, 2,800 k-points) to 3.1 min (48 atoms, 175 k-points) on 16 vCPUs (AMD EPYC), summing to 7.1 min.", "r²SCAN relaxation in a fixed cell, 13 runs (3×3×3 k-mesh): from 12 s (48 atoms, 4 steps) to 1.7 min (48 atoms, 13 steps) on 16 vCPUs (AMD EPYC), summing to 8.2 min.", "Together these used 4.2 vCPU-hours.", "Its runs, timed or not, include those on the perfect crystal, but not any shared ones behind its elements' energies and its competing phases."]}}